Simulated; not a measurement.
{"formula": "LaMg6Ni6", "space_group": "Immm", "property": "Bader charges", "method": {"name": "r²SCAN, with Bader's analysis of the density", "program": "our DFT code", "known_error": "In our tests on over 100 crystals, our DFT code's and VASP's mean charges of an element differed by 0.01 e in the median, and by about 0.3 e at most, in perchlorates, where our DFT code's match a calculation with all the electrons."}, "notes": ["Sites are numbered by element in the order of the structure's list, and are given only where an element's atoms differ by 0.05 e or more.", "A Bader charge is not an oxidation state: in a salt it's usually smaller, and in an alloy it also counts how the atoms share the space.", "Our own script averages the atoms' charges, and gives any maximum of the density on a bond between two like atoms of a non-metal or metalloid to those atoms.", "Electrons between the atoms, as in an electride, count as an atom's unless the density has a maximum there."], "structure": {"cell": {"a": 5.114, "b": 8.826, "c": 9.037}, "sites": [["La", "2a", 0, 0, 0], ["Mg", "4g", 0, 0.3373, 0], ["Mg", "4i", 0, 0, 0.3497], ["Mg", "4j", 0.5, 0, 0.1962], ["Ni", "4h", 0, 0.2676, 0.5], ["Ni", "8k", 0.25, 0.25, 0.25]], "relaxed_in": "r²SCAN", "starting_structure": "a calculated one from the Alexandria database"}, "values": {"mean_charges_e": {"La": 1.06, "Mg": 1.41, "Ni": -1.59}, "charges_of_unlike_sites_e": {"Mg1": 1.34, "Mg2": 1.44, "Mg3": 1.46, "Ni1": -1.51, "Ni2": -1.63}, "mean_basin_volumes_Å3": {"La": 23.2, "Mg": 6.9, "Ni": 23.2}}, "ground_state": {"method": "r²SCAN", "program": "our DFT code", "energy_above_hull_meV_per_atom": 73, "magnetic_order": "none"}, "run_times": {"this_property": ["Our DFT code, r²SCAN single point with Bader charges (13 atoms, 500 k-points): 30 s on 16 vCPUs (Intel Xeon)."]}}